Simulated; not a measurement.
{"series": "Ions by the loss of H from M(O)H2, in the gas", "what_changes": "the central atom, M", "about": "These values are gathered from the members' own records, and the series may have further members that aren't given here. A pair of members is compared in the methods that have both. The methods disagree on it if two put it in opposite orders, each by more than any stated margin, and it's otherwise too close to tell if one is within that margin. Signs are counted likewise. A percentage is null where the mean size is within the margin. Agreement between methods doesn't show that they're right.", "quantities": [{"quantity": "the threshold at 0 K of dissociative attachment, with the electron on what is lost, in eV"}, {"quantity": "the threshold at 0 K of dissociative ionisation, in eV", "methods_and_checks": ["A threshold is the least energy that an electron has to bring for the parts at rest, with no barrier or resonance calculated, and a negative one means that the step gives out energy. Single points in PySCF, in a triple-zeta basis with diffuse functions (quadruple zeta for CCSD(T)), on ωB97X-D3(BJ) structures, with a shared spin–orbit shift and, unless the value is vertical, zero-point energy. A member may never have been made. Each ion has the lowest form that any start reached. Other isomers weren't searched for, and may lie lower. The check that follows covers only the members that are marked as within it. On 16 measured thresholds of dissociative ionisation (of halomethanes, three hydrides and three carbonyls), ωB97M-V is off by a mean of 0.25 eV (2.1%), which passes the limit of 3% that was set beforehand, as do its trends."], "members": [{"member": "e⁻ + Ti(O)H2 → Ti(O)H⁺ + H + 2 e⁻", "ωB97M-V": 10.32, "PBE0-D3(BJ)": 10.24, "B2GP-PLYP-D3(BJ)": 10.14}, {"member": "e⁻ + Zr(O)H2 → Zr(O)H⁺ + H + 2 e⁻", "ωB97M-V": 9.97, "PBE0-D3(BJ)": 9.88, "r²SCAN-D4": 9.93, "B2GP-PLYP-D3(BJ)": 9.85, "CCSD(T)": 9.95}, {"member": "e⁻ + Hf(O)H2 → Hf(O)H⁺ (rearranged) + H + 2 e⁻", "note": "Hf(O)H⁺ has 1 new O–H contact at a bonding distance (0.96 Å). So this value isn't comparable with an intact ion's."}, {"member": "e⁻ + V(O)H2 → V(O)H⁺ + H + 2 e⁻", "ωB97M-V": 10.6, "PBE0-D3(BJ)": 10.54, "r²SCAN-D4": 10.67, "B2GP-PLYP-D3(BJ)": 10.42, "CCSD(T)": 10.58}, {"member": "e⁻ + Nb(O)H2 → Nb(O)H⁺ + H + 2 e⁻", "ωB97M-V": 10.45, "PBE0-D3(BJ)": 10.42, "r²SCAN-D4": 10.54, "B2GP-PLYP-D3(BJ)": 10.36, "CCSD(T)": 10.47}, {"member": "e⁻ + Ta(O)H2 → Ta(O)H⁺ + H + 2 e⁻", "note": "The quartet of Ta(O)H⁺ lies too close to its doublet to be sure of its spin.", "ωB97M-V": 11.06, "PBE0-D3(BJ)": 10.96, "r²SCAN-D4": 11.06, "B2GP-PLYP-D3(BJ)": 10.86, "CCSD(T)": 10.94}, {"member": "e⁻ + Mo(O)H2 → Mo(O)H⁺ + H + 2 e⁻", "ωB97M-V": 10.84, "PBE0-D3(BJ)": 10.8, "r²SCAN-D4": 10.91, "B2GP-PLYP-D3(BJ)": 10.7, "CCSD(T)": 10.8}, {"member": "e⁻ + W(O)H2 → W(O)H⁺ + H + 2 e⁻", "ωB97M-V": 11.28, "PBE0-D3(BJ)": 11.15, "r²SCAN-D4": 11.2, "B2GP-PLYP-D3(BJ)": 11.04, "CCSD(T)": 11.12}, {"member": "e⁻ + Ru(O)H2 → Ru(O)H⁺ + H + 2 e⁻", "note": "The singlet of Ru(O)H⁺ lies too close to its triplet to be sure of its spin.", "ωB97M-V": 11.77, "PBE0-D3(BJ)": 11.83, "r²SCAN-D4": 12.06, "B2GP-PLYP-D3(BJ)": 11.73, "CCSD(T)": 11.8}, {"member": "e⁻ + Co(O)H2 → Co(O)H⁺ (rearranged) + H + 2 e⁻", "note": "Co(O)H⁺ has 1 stretched or broken Co–H bond (2.43 Å) and 1 new O–H contact at a bonding distance (0.97 Å). So this value isn't comparable with an intact ion's. ωB97M-V is 0.64 eV from CCSD(T) for this value, so the main value is unsure. CCSD(T) is unsure, since its triples move it by 0.99 eV for this value. Its own record has more doubts.", "ωB97M-V": 7.76, "PBE0-D3(BJ)": 7.78, "r²SCAN-D4": 8.92, "B2GP-PLYP-D3(BJ)": 7.01, "CCSD(T)": 8.4}, {"member": "e⁻ + Rh(O)H2 → Rh(O)H⁺ + H + 2 e⁻", "ωB97M-V": 11.57, "PBE0-D3(BJ)": 11.46, "r²SCAN-D4": 11.61, "B2GP-PLYP-D3(BJ)": 11.59, "CCSD(T)": 11.64}, {"member": "e⁻ + Ir(O)H2 → Ir(O)H⁺ + H + 2 e⁻", "ωB97M-V": 12.3, "PBE0-D3(BJ)": 12.15, "r²SCAN-D4": 12.28, "B2GP-PLYP-D3(BJ)": 12.32, "CCSD(T)": 12.28}, {"member": "e⁻ + HCHO → HCO⁺ + H + 2 e⁻", "ωB97M-V": 11.9, "PBE0-D3(BJ)": 12.01, "r²SCAN-D4": 12.01, "B2GP-PLYP-D3(BJ)": 11.81, "CCSD(T)": 11.85}, {"member": "e⁻ + Si(O)H2 → Si(O)H⁺ (rearranged) + H + 2 e⁻", "note": "Si(O)H⁺ has 1 stretched or broken Si–H bond (2.50 Å) and 1 new O–H contact at a bonding distance (0.96 Å). So this value isn't comparable with an intact ion's.", "ωB97M-V": 9.51, "PBE0-D3(BJ)": 9.72, "r²SCAN-D4": 9.95, "B2GP-PLYP-D3(BJ)": 9.74, "CCSD(T)": 9.8}, {"member": "e⁻ + Ge(O)H2 → Ge(O)H⁺ (rearranged) + H + 2 e⁻", "note": "Ge(O)H⁺ has 1 stretched or broken Ge–H bond (2.63 Å) and 1 new O–H contact at a bonding distance (0.96 Å). So this value isn't comparable with an intact ion's. ωB97M-V is 0.39 eV from CCSD(T) for this value, so the main value is unsure.", "ωB97M-V": 8.28, "PBE0-D3(BJ)": 8.44, "r²SCAN-D4": 8.68, "B2GP-PLYP-D3(BJ)": 8.51, "CCSD(T)": 8.67}, {"member": "e⁻ + H2NO → HNO⁺ + H + 2 e⁻", "ωB97M-V": 12.89, "PBE0-D3(BJ)": 12.95, "r²SCAN-D4": 12.93, "B2GP-PLYP-D3(BJ)": 12.74, "CCSD(T)": 12.75}, {"member": "e⁻ + P(O)H2 → P(O)H⁺ + H + 2 e⁻", "ωB97M-V": 12.28, "PBE0-D3(BJ)": 12.43, "r²SCAN-D4": 12.44, "B2GP-PLYP-D3(BJ)": 12.36, "CCSD(T)": 12.35}, {"member": "e⁻ + As(O)H2 → As(O)H⁺ (rearranged) + H + 2 e⁻", "note": "As(O)H⁺ has 1 stretched or broken As–H bond (2.35 Å) and 1 new O–H contact at a bonding distance (0.98 Å). So this value isn't comparable with an intact ion's.", "ωB97M-V": 9.68, "PBE0-D3(BJ)": 9.89, "r²SCAN-D4": 10.1, "B2GP-PLYP-D3(BJ)": 9.59, "CCSD(T)": 9.81}, {"member": "e⁻ + S(O)H2 → S(O)H⁺ + H + 2 e⁻", "ωB97M-V": 12.34, "PBE0-D3(BJ)": 12.52, "r²SCAN-D4": 12.55, "B2GP-PLYP-D3(BJ)": 12.31, "CCSD(T)": 12.31}]}, {"quantity": "the threshold at 0 K of dissociative attachment, with the electron on what remains, in eV"}]}